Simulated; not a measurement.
{"material": "amorphous Al₀.₉Hf₀.₁O₁.₅₅ on monolayer WS₂", "family": "amorphous insulators on monolayer channels", "design": {"channel": "WS2", "host": "Al", "guest": "Hf", "share": 0.1, "nitrogen": 0}, "what": "one periodic stack of amorphous Al₀.₉Hf₀.₁O₁.₅₅ and monolayer WS₂, with two interfaces", "formula": "Al46Hf5W12H8O83S24", "method": "A stack is periodic, with one perfect trigonal prismatic sheet of 12 formula units between the two faces of a film of the insulator. The film was melted and quenched alone by the learned potential PET-MAD, with every mass set to 25 u, and four hydrogens on each face, which extra anions balance (two H₂O in an oxide). Restraints kept it within 21 Å, the anions apart, and each hydrogen on an anion near its face. That potential, with D3's dispersion, laid the sheet on the film and set the stack's height. Then r²SCAN+rVV10 relaxed its atoms for up to about eight steps at Γ, and r²SCAN at one other k-point lined up the sheet and the film's middle by the potentials at their atoms. The insulator's edges are medians over 6 cells of the glass alone, which PET-MAD quenched and r²SCAN relaxed. They are from PBE0 with 1/ε∞ of exact exchange, in one snapshot of PET-MAD's zero-point and 300 K vibrations. The sheet is cut from the 2H crystal, as r²SCAN+rVV10 relaxes that. Its edges are the free sheet's in HSE06, each moved as spin–orbit coupling moves r²SCAN's. The code is our DFT code, but for the crystal, the spin–orbit shifts and the glass's ε∞, which are VASP's.", "check_against_measurements": {"summary": "This method failed its check, against 20 barriers for holes by photoemission on MoS₂ and WS₂ of one or more layers. A change of insulator was 1.31 eV off (root mean square), where 0.5 was allowed and predicting no change gives 1.28. The values were 1.0 eV off, and the worst, one each of TiO₂ and ZnO, 2.5 eV. Three changes of channel on silica were 0.95 eV off, against 0.57. Six conduction edges by internal photoemission were from 0.4 eV too low to 1.4 eV too high. These figures are from before hydrogen was tethered to the anions in the melt. The channel's gap, which the barrier for electrons subtracts, is unchecked, as are the density, the permittivity and the bonds.", "properties": {}}, "caveats": ["The barriers rest on the dipoles of the film's faces, which the potential and the assumed amount of hydrogen set, and the standard errors leave that out. The potential feels no long-range field, and nothing keeps a film unpolarised. So a stack's barriers are for the film's middle, between faces whose own can differ by 2 eV. An insulator that is grown on a sheet may meet it quite differently, and its screening of the sheet's gap isn't included.", "A stack has a gap if r²SCAN gives it over 0.3 eV at its one k-point. The others are averaged in, and the mean is unsound if they are the majority.", "By our own rule, a cell is partly crystallised if its cations' strongest Bragg peak is over half a perfect crystal's. Glassy ones have 0.15 to 0.4 of it, and some lie between.", "The hybrid's gaps of these glasses can miss those of real films by about 2 eV either way. Silica's is 9.9 eV against a measured 8.9 (Afanas'ev and Stesmans, 2000).", "The quick quench leaves defects in some films, such as molecules of water, or silicon with under four anions."], "against_photoemission": "This very pair wasn't compared. In the check's Al₂O₃ on monolayer WS₂, the barrier for holes is 0.32 eV above one group's measured value. This design may miss by another amount.", "this_stack": {"electron_barrier_ev": 1.786, "hole_barrier_ev": 3.23, "r2scan_gap_at_one_k_point_ev": 2.458}, "mean_of_all_stacks": {"electron_barrier_ev": 1.813, "hole_barrier_ev": 3.204, "percent_with_a_gap": 100.0}, "partly_crystallised": false, "strongest_bragg_peak_of_the_cations": 0.276, "closest_pair_across_without_hydrogen": {"atoms": "S–O", "angstrom": 2.89}, "hydrogens_on_no_anion": 0, "oxygens_with_two_or_more_hydrogens": 0, "quench_ps": 13.8, "structure_from_learned_potential": {"lattice_angstrom": [[10.97, 0.0, 0.0], [-5.485, 9.5, 0.0], [0.0, 0.0, 24.967]], "sites_fractional": [["W", 0.17, 0.6552, 0.0621], ["S", 0.8378, 0.3227, 0.0001], ["S", 0.8374, 0.3225, 0.1253], ["W", 0.3378, 0.9892, 0.0632], ["S", 0.0043, 0.6567, 0.9999], ["S", 0.005, 0.6562, 0.1254], ["W", 0.1715, 0.1568, 0.0638], ["S", 0.8386, 0.8225, 0.9998], ["S", 0.8373, 0.8221, 0.1247], ["W", 0.3381, 0.4897, 0.0627], ["S", 0.0057, 0.1565, 0.0004], ["S", 0.0034, 0.1561, 0.1253], ["W", 0.5044, 0.8221, 0.0624], ["S", 0.1713, 0.4891, 0.9999], ["S", 0.1713, 0.4905, 0.1251], ["W", 0.5052, 0.3232, 0.0629], ["S", 0.1711, 0.991, 0.0019], ["S", 0.1708, 0.9885, 0.126], ["W", 0.6709, 0.6552, 0.0623], ["S", 0.3377, 0.3222, 0.0007], ["S", 0.3392, 0.3244, 0.1257], ["W", 0.8387, 0.989, 0.0622], ["S", 0.5042, 0.6561, 0.9998], ["S", 0.5052, 0.657, 0.1252], ["W", 0.6713, 0.1563, 0.0625], ["S", 0.3381, 0.8231, 0.0003], ["S", 0.336, 0.8201, 0.1243], ["W", 0.8379, 0.4896, 0.0628], ["S", 0.5036, 0.1552, 0.0002], ["S", 0.5053, 0.1564, 0.1251], ["W", 0.004, 0.822, 0.0629], ["S", 0.6713, 0.4889, 0.9999], ["S", 0.6717, 0.4901, 0.1255], ["W", 0.0046, 0.3231, 0.0628], ["S", 0.6712, 0.9893, 0.9999], ["S", 0.6729, 0.9895, 0.1239], ["O", 0.4072, 0.8963, 0.4293], ["Al", 0.6203, 0.7672, 0.5047], ["O", 0.4475, 0.6314, 0.475], ["O", 0.0023, 0.102, 0.6366], ["Al", 0.0175, 0.7164, 0.6518], ["Al", 0.8098, 0.2115, 0.7621], ["Al", 0.778, 0.5987, 0.3292], ["O", 0.9522, 0.4252, 0.5328], ["O", 0.1271, 0.0119, 0.2934], ["Al", 0.2193, 0.0749, 0.4207], ["O", 0.3559, 0.4849, 0.3717], ["Al", 0.3716, 0.3712, 0.711], ["Al", 0.5769, 0.8488, 0.6169], ["O", 0.2102, 0.5685, 0.7228], ["O", 0.494, 0.6974, 0.6615], ["O", 0.8498, 0.4908, 0.3596], ["O", 0.6463, 0.5447, 0.5809], ["Al", 0.0129, 0.5355, 0.3864], ["O", 0.5513, 0.7237, 0.5692], ["Al", 0.8894, 0.1639, 0.6117], ["Al", 0.4982, 0.1613, 0.7584], ["O", 0.3217, 0.0281, 0.5545], ["O", 0.2031, 0.87, 0.8991], ["O", 0.9389, 0.1925, 0.7276], ["O", 0.4789, 0.4219, 0.4517], ["O", 0.3811, 0.2518, 0.3355], ["Al", 0.8224, 0.8493, 0.4065], ["O", 0.5702, 0.136, 0.4988], ["O", 0.8091, 0.8223, 0.5451], ["O", 0.4526, 0.8396, 0.7333], ["O", 0.5001, 0.448, 0.6607], ["O", 0.6104, 0.2518, 0.3876], ["Hf", 0.3425, 0.4361, 0.5079], ["O", 0.0662, 0.4125, 0.3728], ["O", 0.6991, 0.6938, 0.2884], ["O", 0.8835, 0.7628, 0.3674], ["Al", 0.5393, 0.0937, 0.4305], ["O", 0.4046, 0.0437, 0.702], ["Al", 0.8006, 0.4495, 0.7226], ["O", 0.4061, 0.6746, 0.2598], ["O", 0.2186, 0.8137, 0.2561], ["Al", 0.5969, 0.393, 0.6213], ["O", 0.7116, 0.5254, 0.7643], ["O", 0.2002, 0.8016, 0.758], ["O", 0.13, 0.6957, 0.3557], ["O", 0.2371, 0.9662, 0.3728], ["Al", 0.9796, 0.8785, 0.505], ["Al", 0.591, 0.1192, 0.5686], ["O", 0.4297, 0.515, 0.7543], ["O", 0.4159, 0.905, 0.3205], ["Hf", 0.2007, 0.8059, 0.4287], ["Al", 0.4338, 0.184, 0.5144], ["O", 0.399, 0.2453, 0.7425], ["O", 0.3987, 0.1596, 0.4414], ["Al", 0.0527, 0.1331, 0.7038], ["Al", 0.5752, 0.8901, 0.7932], ["Hf", 0.9055, 0.8736, 0.2915], ["O", 0.9014, 0.7782, 0.633], ["Al", 0.0898, 0.6114, 0.7581], ["Al", 0.2734, 0.9629, 0.303], ["O", 0.6627, 0.3677, 0.284], ["O", 0.1337, 0.928, 0.4636], ["Al", 0.4254, 0.6652, 0.7276], ["Al", 0.5966, 0.5992, 0.7875], ["O", 0.5008, 0.9634, 0.2171], ["O", 0.8715, 0.9739, 0.2349], ["Al", 0.277, 0.097, 0.7012], ["O", 0.7487, 0.4111, 0.6533], ["Al", 0.8221, 0.6718, 0.5715], ["O", 0.5439, 0.2561, 0.5759], ["O", 0.987, 0.3516, 0.6412], ["O", 0.6108, 0.7589, 0.7705], ["Al", 0.902, 0.9312, 0.6058], ["O", 0.9655, 0.6178, 0.7104], ["Al", 0.99, 0.3144, 0.495], ["Al", 0.8392, 0.049, 0.4893], ["Hf", 0.2968, 0.8606, 0.8338], ["O", 0.1128, 0.6311, 0.829], ["Al", 0.3868, 0.8205, 0.2572], ["O", 0.8502, 0.9787, 0.3555], ["Al", 0.4981, 0.8714, 0.3736], ["O", 0.2097, 0.8139, 0.6437], ["O", 0.4233, 0.0554, 0.8129], ["O", 0.4423, 0.415, 0.2501], ["O", 0.0576, 0.9802, 0.563], ["Al", 0.8785, 0.4015, 0.605], ["Al", 0.0694, 0.6651, 0.2838], ["O", 0.2077, 0.7485, 0.5282], ["Al", 0.3004, 0.8698, 0.5783], ["O", 0.9276, 0.6955, 0.2777], ["Al", 0.194, 0.1819, 0.3217], ["O", 0.0366, 0.4982, 0.2696], ["O", 0.9257, 0.6953, 0.5125], ["O", 0.3023, 0.2346, 0.5248], ["O", 0.6026, 0.5111, 0.3632], ["O", 0.7583, 0.2108, 0.5952], ["O", 0.0585, 0.5996, 0.4507], ["Al", 0.8197, 0.1159, 0.3758], ["Al", 0.1894, 0.3679, 0.3968], ["O", 0.8861, 0.1931, 0.4416], ["O", 0.6179, 0.5608, 0.8522], ["O", 0.8392, 0.2369, 0.3239], ["O", 0.5381, 0.7378, 0.3668], ["Hf", 0.4918, 0.5946, 0.3041], ["O", 0.9416, 0.4107, 0.7539], ["O", 0.6646, 0.9419, 0.4972], ["O", 0.1068, 0.0184, 0.7241], ["Al", 0.4845, 0.2879, 0.276], ["Al", 0.5229, 0.5923, 0.4164], ["Al", 0.2255, 0.1136, 0.579], ["O", 0.6818, 0.2664, 0.7467], ["Al", 0.3195, 0.862, 0.7052], ["O", 0.4863, 0.9408, 0.5968], ["Al", 0.0229, 0.3572, 0.3031], ["Al", 0.0298, 0.6126, 0.5228], ["O", 0.1242, 0.2792, 0.2973], ["O", 0.6422, 0.0352, 0.3913], ["O", 0.7567, 0.9706, 0.6209], ["O", 0.1916, 0.3149, 0.7053], ["Al", 0.7359, 0.3196, 0.335], ["O", 0.4003, 0.1077, 0.2576], ["O", 0.9253, 0.9669, 0.4582], ["O", 0.6899, 0.7223, 0.4462], ["O", 0.9549, 0.5934, 0.5963], ["Al", 0.4989, 0.5753, 0.613], ["O", 0.7079, 0.0605, 0.796], ["O", 0.1621, 0.3815, 0.4682], ["O", 0.4462, 0.8174, 0.843], ["O", 0.2875, 0.1759, 0.6411], ["Al", 0.0734, 0.3844, 0.7059], ["O", 0.9421, 0.1704, 0.5399], ["O", 0.1642, 0.1892, 0.3937], ["O", 0.3371, 0.4662, 0.5822], ["Al", 0.4996, 0.332, 0.3951], ["H", 0.9215, 0.0502, 0.2101], ["H", 0.5992, 0.9925, 0.2161], ["H", 0.4532, 0.0697, 0.2366], ["H", 0.4147, 0.4155, 0.2132], ["H", 0.7228, 0.5032, 0.8012], ["H", 0.0751, 0.5609, 0.8564], ["H", 0.2177, 0.9543, 0.9164], ["H", 0.5865, 0.5888, 0.8832]]}, "structure_after_r2scan": {"lattice_angstrom": [[10.97, 0.0, 0.0], [-5.485, 9.5, 0.0], [0.0, 0.0, 24.967]], "sites_fractional": [["W", 0.1719, 0.6511, 0.0611], ["S", 0.8394, 0.3185, 0.9987], ["S", 0.839, 0.3181, 0.1245], ["W", 0.3393, 0.9846, 0.0622], ["S", 0.0055, 0.6518, 0.9985], ["S", 0.006, 0.6511, 0.1247], ["W", 0.1726, 0.1522, 0.0628], ["S", 0.8398, 0.8177, 0.9985], ["S", 0.8386, 0.8171, 0.1243], ["W", 0.3394, 0.4856, 0.0615], ["S", 0.0071, 0.1519, 0.999], ["S", 0.0049, 0.152, 0.1246], ["W", 0.5058, 0.8179, 0.0615], ["S", 0.1724, 0.4846, 0.9985], ["S", 0.1725, 0.4852, 0.1245], ["W", 0.5064, 0.3185, 0.0616], ["S", 0.1725, 0.987, 0.0006], ["S", 0.1722, 0.9842, 0.1254], ["W", 0.6726, 0.6513, 0.0614], ["S", 0.3387, 0.3178, 0.9992], ["S", 0.3406, 0.3199, 0.1247], ["W", 0.8398, 0.9844, 0.0613], ["S", 0.5059, 0.6516, 0.9985], ["S", 0.5065, 0.6518, 0.1245], ["W", 0.6727, 0.1515, 0.0614], ["S", 0.3396, 0.8187, 0.9988], ["S", 0.3374, 0.8155, 0.1239], ["W", 0.8393, 0.485, 0.0617], ["S", 0.5051, 0.1508, 0.9987], ["S", 0.5069, 0.1525, 0.1243], ["W", 0.0056, 0.8176, 0.0619], ["S", 0.6726, 0.4845, 0.9986], ["S", 0.6729, 0.4852, 0.1246], ["W", 0.0058, 0.3186, 0.0616], ["S", 0.6727, 0.9845, 0.9984], ["S", 0.6743, 0.9848, 0.1234], ["O", 0.4075, 0.898, 0.4291], ["Al", 0.6196, 0.7686, 0.5049], ["O", 0.4475, 0.6324, 0.4756], ["O", 0.0016, 0.1032, 0.6374], ["Al", 0.0174, 0.7176, 0.6522], ["Al", 0.8102, 0.2136, 0.7625], ["Al", 0.7751, 0.5962, 0.3281], ["O", 0.9511, 0.4261, 0.5332], ["O", 0.1269, 0.0125, 0.2934], ["Al", 0.2186, 0.0758, 0.4209], ["O", 0.3549, 0.487, 0.3728], ["Al", 0.3714, 0.3723, 0.7116], ["Al", 0.5764, 0.8496, 0.6173], ["O", 0.2102, 0.5692, 0.723], ["O", 0.4933, 0.6983, 0.6621], ["O", 0.8498, 0.4919, 0.3601], ["O", 0.6455, 0.5453, 0.5812], ["Al", 0.0127, 0.5366, 0.3866], ["O", 0.5524, 0.7251, 0.5697], ["Al", 0.8893, 0.1657, 0.6123], ["Al", 0.4981, 0.162, 0.7584], ["O", 0.3217, 0.0288, 0.5543], ["O", 0.2042, 0.875, 0.8988], ["O", 0.9399, 0.1938, 0.7289], ["O", 0.4799, 0.4231, 0.4522], ["O", 0.3804, 0.2533, 0.3358], ["Al", 0.8213, 0.8494, 0.4063], ["O", 0.5706, 0.1378, 0.4986], ["O", 0.8089, 0.8237, 0.5454], ["O", 0.4519, 0.8407, 0.7345], ["O", 0.4987, 0.4482, 0.6608], ["O", 0.6098, 0.2536, 0.3875], ["Hf", 0.342, 0.4372, 0.5081], ["O", 0.0653, 0.4129, 0.3728], ["O", 0.6974, 0.6928, 0.2876], ["O", 0.88, 0.7616, 0.3669], ["Al", 0.5392, 0.0952, 0.4303], ["O", 0.4054, 0.0447, 0.7019], ["Al", 0.8004, 0.4514, 0.7232], ["O", 0.4066, 0.6768, 0.2601], ["O", 0.2192, 0.8158, 0.2566], ["Al", 0.5959, 0.3936, 0.6217], ["O", 0.7114, 0.5276, 0.7654], ["O", 0.199, 0.8027, 0.7581], ["O", 0.1298, 0.6966, 0.3558], ["O", 0.2371, 0.9671, 0.373], ["Al", 0.9787, 0.8794, 0.5051], ["Al", 0.5918, 0.1205, 0.5683], ["O", 0.4293, 0.5157, 0.7548], ["O", 0.4179, 0.9076, 0.3204], ["Hf", 0.2008, 0.8071, 0.4292], ["Al", 0.4346, 0.1859, 0.5143], ["O", 0.3984, 0.2457, 0.7427], ["O", 0.3979, 0.1605, 0.4415], ["Al", 0.0522, 0.1337, 0.7045], ["Al", 0.5759, 0.8917, 0.7942], ["Hf", 0.9043, 0.872, 0.2917], ["O", 0.9021, 0.7797, 0.633], ["Al", 0.0902, 0.6121, 0.7583], ["Al", 0.2741, 0.9652, 0.3032], ["O", 0.6639, 0.3756, 0.2853], ["O", 0.1321, 0.9283, 0.4635], ["Al", 0.4266, 0.667, 0.7286], ["Al", 0.5955, 0.5997, 0.7883], ["O", 0.5023, 0.9653, 0.2166], ["O", 0.8667, 0.9737, 0.236], ["Al", 0.2771, 0.0973, 0.7012], ["O", 0.7483, 0.4129, 0.6538], ["Al", 0.8213, 0.6731, 0.5719], ["O", 0.5446, 0.2578, 0.5758], ["O", 0.9869, 0.353, 0.6419], ["O", 0.6095, 0.7594, 0.7712], ["Al", 0.902, 0.9328, 0.606], ["O", 0.9653, 0.6189, 0.7109], ["Al", 0.9889, 0.3154, 0.4952], ["Al", 0.8387, 0.0499, 0.4895], ["Hf", 0.2969, 0.8594, 0.8341], ["O", 0.117, 0.6289, 0.829], ["Al", 0.3876, 0.8229, 0.2573], ["O", 0.8499, 0.9795, 0.3556], ["Al", 0.4992, 0.8734, 0.3736], ["O", 0.2101, 0.815, 0.6441], ["O", 0.4211, 0.053, 0.8119], ["O", 0.4397, 0.4156, 0.2512], ["O", 0.0572, 0.9829, 0.5628], ["Al", 0.8783, 0.4029, 0.6056], ["Al", 0.0701, 0.6668, 0.284], ["O", 0.2076, 0.7497, 0.5283], ["Al", 0.3011, 0.8708, 0.5784], ["O", 0.9273, 0.6955, 0.2777], ["Al", 0.1931, 0.1826, 0.3216], ["O", 0.0375, 0.5001, 0.2699], ["O", 0.9258, 0.6965, 0.5133], ["O", 0.3025, 0.2359, 0.5251], ["O", 0.6009, 0.5128, 0.3636], ["O", 0.7582, 0.2123, 0.5959], ["O", 0.0581, 0.6005, 0.451], ["Al", 0.8203, 0.1176, 0.3756], ["Al", 0.1884, 0.369, 0.3974], ["O", 0.8859, 0.1942, 0.4417], ["O", 0.6103, 0.5585, 0.8533], ["O", 0.8382, 0.2382, 0.3236], ["O", 0.5397, 0.7401, 0.3672], ["Hf", 0.4914, 0.5968, 0.3046], ["O", 0.9411, 0.4116, 0.7542], ["O", 0.6641, 0.9435, 0.4977], ["O", 0.1076, 0.02, 0.7245], ["Al", 0.4847, 0.2911, 0.2766], ["Al", 0.5231, 0.5931, 0.4169], ["Al", 0.2258, 0.1138, 0.5789], ["O", 0.6816, 0.2677, 0.747], ["Al", 0.3195, 0.8633, 0.7059], ["O", 0.4864, 0.9419, 0.5967], ["Al", 0.0227, 0.3583, 0.3029], ["Al", 0.0297, 0.6137, 0.5233], ["O", 0.1223, 0.2785, 0.297], ["O", 0.6429, 0.0376, 0.3912], ["O", 0.7562, 0.9712, 0.6213], ["O", 0.1917, 0.3155, 0.7057], ["Al", 0.736, 0.3216, 0.3353], ["O", 0.403, 0.1111, 0.2583], ["O", 0.924, 0.9674, 0.4582], ["O", 0.6897, 0.7233, 0.4467], ["O", 0.9564, 0.5947, 0.5969], ["Al", 0.4984, 0.5766, 0.6133], ["O", 0.7083, 0.0625, 0.7966], ["O", 0.1609, 0.3822, 0.4687], ["O", 0.4474, 0.8186, 0.8443], ["O", 0.2873, 0.1754, 0.6411], ["Al", 0.074, 0.3853, 0.7064], ["O", 0.9409, 0.1716, 0.5403], ["O", 0.1637, 0.1904, 0.3938], ["O", 0.3367, 0.4687, 0.5822], ["Al", 0.499, 0.3333, 0.3956], ["H", 0.9197, 0.0539, 0.2133], ["H", 0.601, 0.995, 0.2177], ["H", 0.4552, 0.073, 0.2368], ["H", 0.4121, 0.4185, 0.2146], ["H", 0.7235, 0.5054, 0.8021], ["H", 0.085, 0.5565, 0.8555], ["H", 0.1982, 0.9561, 0.9089], ["H", 0.5776, 0.5877, 0.8835]]}, "definitions": "The barrier for holes is the channel's valence edge less the insulator's, and that for electrons is the insulator's conduction edge less the channel's. By our own rule, the glass's valence edge passes over one filled level for every 20 anions, which in oxides usually puts it 0.2 to 0.7 eV under the highest, and with nitrogen can put it further. Its conduction edge passes over up to as many empty levels that are spread over fewer than ten atoms.", "run_times": ["r²SCAN and HSE06 on the channel in our DFT code, 2 runs (3 to 12 atoms): 22 to 28 s each on 16 vCPUs (AMD EPYC, Intel Xeon).", "melt, quench and vibrations of the glass with PET-MAD, 6 runs (120 atoms): 1,011 to 3,952 s each on 4 vCPUs (AMD EPYC, Intel Xeon).", "r²SCAN relaxation of the glass in our DFT code, 6 runs (120 atoms): 106 to 282 s each on 16 vCPUs (AMD EPYC, Intel Xeon).", "levels of the glass in our DFT code, once with HSE06 and twice with dielectric-dependent PBE0, 6 runs (120 atoms): 231 to 403 s each on 16 vCPUs (AMD EPYC, Intel Xeon).", "melt and quench of the film with PET-MAD, 16 runs (142 atoms): 1,057 to 2,315 s each on 4 vCPUs (AMD EPYC, Intel Xeon).", "relaxation of the sheet on the film with PET-MAD and D3, 16 runs (178 atoms): 296 to 749 s each on 4 vCPUs (AMD EPYC, Intel Xeon).", "r²SCAN+rVV10 relaxation of the stack in our DFT code, 16 runs (178 atoms): 71 to 181 s each on 16 vCPUs (AMD EPYC, Intel Xeon)."]}